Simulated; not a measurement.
{"formula": "CoNi7", "space_group": "P-6m2", "property": "magnetocrystalline anisotropy and orbital moments", "method": {"name": "r²SCAN with spin–orbit coupling, in the projected form, by second variation, summed by tetrahedra, without the spins' canting", "program": "dft", "known_error": "On 20 ferromagnetic metals in our tests, given their measured structures and orders, it had the measured easy direction for 16 and the anisotropy constant within a factor of two for 10, but another order can reverse its sign. r²SCAN has no unique form for spins that can tilt. On 60 random magnets with small cells, in the DFT code but with smearing, older PAW data and coarser k-meshes, the spin–orbit part in its multicollinear form, which we trust less, differed from the projected form's by a median of 21%, and had the other sign for 6."}, "notes": ["The anisotropy is for 0 K, and includes the dipolar energy. We haven't tested the orbital moments against measurements.", "An element's sites are numbered as they come in the structure.", "The remaining notes are on the crystal's structure and ground state.", "r²SCAN puts the magnetic metals Cr, Fe and Co too low in energy beside many of their compounds, so one that has been made can seem unstable, most of all where that element is among its competing phases.", "r²SCAN can give a metal moments that are too large, or that the real one lacks, and can choose the wrong order."], "caution": "Some of these results are doubtful; see the notes after them.", "values": {"anisotropy_constant_MJ_per_m3": -0.12, "anisotropy_energy_meV_per_magnetic_atom": -0.0076, "easy_plane_at_right_angles_to": "c", "direction_is_clear_of_the_k_point_error": false, "spin_magnetisation_T": 0.98, "orbital_moments_μB": {"spins along c": {"Co": 0.087, "Ni1": 0.056, "Ni2": 0.054, "Ni3": 0.052}, "spins along a": {"Co": 0.085, "Ni1": 0.062, "Ni2": 0.054, "Ni3": 0.05}}}, "structure": {"cell": {"a": 4.915, "c": 4.034}, "sites": [["Co", "1a", 0, 0, 0], ["Ni", "1d", "1/3", "2/3", 0.5], ["Ni", "3j", 0.4999, 0.5001, 0], ["Ni", "3k", 0.8335, 0.1665, 0.5]], "relaxed_in": "r²SCAN", "starting_structure": "a calculated one from the Alexandria database"}, "ground_state": {"method": "r²SCAN", "program": "dft", "energy_above_hull_meV_per_atom": 46, "magnetic_order": "ferromagnetic"}, "notes_on_the_results": {"notes": ["Spin–orbit coupling is added to the collinear state by second variation. In r²SCAN the spin moments within atomic spheres are Co 2.07, Ni1 0.77, Ni2 0.80, Ni3 0.80 μB. The magnetic atoms are taken to be those of Co, Ni1, Ni2 and Ni3.", "The spins come out lying in the plane at right angles to c. Along c they cost 0.0076 meV per magnetic atom more, so K = −0.116 MJ/m³, to within about 0.075 from the k-points and how they are summed. K is too near its error, so which direction is easier isn't settled.", "In meV per magnetic atom, the energy along a less that along c is made of −0.0042 from spin–orbit coupling in second variation with smearing, −0.0035 from removing the smearing and +0.0000 from the dipolar fields between the atoms (without a sample's shape). Half the change in each element's spin–orbit energy is Co −0.0010, Ni −0.0022. That splits what two elements cause together equally between them, and would add up to the first part if second order were exact. The shares leave out what removing the smearing adds, so they are at best a rough guide to which element causes the anisotropy.", "Orbital moments are means over a site's atoms, projected on orthogonalised (Löwdin) atomic orbitals, in second variation, and positive where parallel to the atom's spin.", "The anisotropy field 2|K|/M would be 0.297 T, but no field, magnetic hardness or energy product is given as a value, since K's sign isn't settled.", "The dipolar part is summed over the spin density of the run without spin–orbit coupling. It leaves out each atom's field on itself, taking an atom to be all the points that lie nearest to it. With touching spheres as the atoms, it would be +0.0001 meV per magnetic atom, in place of +0.0000.", "In its projected form, r²SCAN sees the spin density only along the direction that is being tested, so a tilt of the spins away from that direction has no exchange field. Symmetry lets the spins cant when they lie along some of these directions. The projected form leaves out the energy of that canting, which can exceed the whole anisotropy, and reverse its sign.", "The finest k-mesh has 15,552 points. The directions' energies are summed on it by tetrahedra, which have no smearing but converge more slowly with the k-mesh. The density, the spin and orbital moments and the elements' shares have a Gaussian smearing of 0.1 eV. The PAW data and the cutoff, of 561 eV, are the defaults of the DFT code.", "The remaining notes are on the crystal's structure and ground state.", "Another structure of this formula, one from Alexandria in space group Fm-3m, lies 35 meV per atom below the crystal."]}, "run_times": {"this_property": ["r²SCAN single point (8 atoms, 576 k-points, spin-polarised): 35 s on 4 vCPUs (Intel Xeon).", "NumPy and SciPy, dipolar sum over the spin density: 4 s on 4 vCPUs (Intel Xeon).", "r²SCAN single point with force-theorem magnetic anisotropy, continued from the converged state, 2 runs (8 atoms, 576 k-points, spin-polarised): 4.5 min (4,608-point k-mesh for the non-self-consistent bands) and 9.1 min (15,552-point k-mesh for the non-self-consistent bands) on 4 vCPUs (Intel Xeon).", "Together these used 57 vCPU-minutes."]}}